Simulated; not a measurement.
{"formula": "Rh2GaAl", "space_group": "Fm-3m", "property": "plasma frequency and Fermi velocity", "method": {"name": "r²SCAN", "program": "The DFT code and BoltzTraP2 26.3.1", "known_error": "In our tests on 28 metals, its plasma frequencies missed the measured ones by 13% in the median and were mostly too high, most of all in the magnets Fe and FeSn, at 1.7 and 2.6 times the measured."}, "notes": ["BoltzTraP2 interpolated the bands from 328 irreducible k-points. The sums over the Fermi surface are at 300 K, without spin–orbit coupling. The plasma frequency is Drude's, unscreened. All electrons are taken to have one mean free path λ, which isn't calculated. Correlations that make electrons heavier are left out."], "values": {"plasma_frequency_eV": 5.05, "rms_fermi_velocity_1e5_m_per_s": 7.25, "resistivity_times_mean_free_path_1e-16_ohm_m2": 16.3}, "structure": {"cell": {"a": 5.977}, "sites": [["Rh", "8c", 0.25, 0.25, 0.25], ["Ga", "4a", 0, 0, 0], ["Al", "4b", 0.5, 0.5, 0.5]], "relaxed_in": "r²SCAN", "starting_structure": "a calculated one from the Open Quantum Materials Database"}, "ground_state": {"method": "r²SCAN", "program": "dft", "energy_above_hull_meV_per_atom": 2, "magnetic_order": "none"}, "notes_on_the_results": {"notes": ["On their own k-mesh, these sums have 0.25 states per eV and atom at the Fermi level."]}, "run_times": {"this_property": ["r²SCAN single point with band energies, 5 runs (4 atoms, 9×9×9 k-mesh): from 5 s (bands at 56 k-points) to 10 s (bands at 320 k-points) on 4 vCPUs (AMD EPYC), summing to 42 s.", "BoltzTraP2, band interpolation and Boltzmann transport, 3 runs (4 atoms, 3 bands): from 8 s (56 irreducible k-points) to 8 s (328 irreducible k-points) on 4 vCPUs (AMD EPYC), summing to 24 s.", "Together these used 4.4 vCPU-minutes."]}}